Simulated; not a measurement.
{"formula": "Pd6Ag2S", "space_group": "Fm-3m", "property": "optical response and colour of a metal", "method": {"name": "r²SCAN", "program": "dft", "known_error": "In our tests on 21 metals, its reflectance near 633 nm missed the measured one by 4 percentage points in the median, but by 19 to 28 in copper, TiN and AuAl₂, and in an earlier test by 38 in VN."}, "notes": ["The spectrum is that of independent particles, without local fields or spin–orbit coupling. The free electrons' damping isn't calculated, but taken as 0.1 eV. The transitions between bands are smeared by 0.1 eV, and their lifetimes, which would smooth peaks and dips, are left out.", "A reflectance is a flat surface's at normal incidence, and the colour is that of its mirror reflection in daylight. They and ε are means over polarisations. The film is free-standing and has that mean ε, and the sunlight is AM1.5G. The sphere is far smaller than the wavelength, and a value for a range is a mean over photon energy. The dip is the lowest clear local minimum from 390 to 750 nm, and its place is only rough.", "r²SCAN puts the filled d bands of Ag too high, so any transitions from them begin too low, in a true metal by some tenths of an eV.", "The lowest plasmon is taken as the first energy at which ε₁ rises through zero with an ε₂ under 2, or under 5 if that zero is sharp."], "values": {"unscreened_plasma_energy_of_free_electrons_eV": 2.24, "lowest_plasmon_eV": null, "interband_onset_eV": null, "reflectance_percent": {"450 nm": 41, "550 nm": 41, "633 nm": 44, "650 nm": 46}, "permittivity_at_633_nm": {"ε1": 0.61, "ε2": 12}, "dip_in_reflectance": {"wavelength_nm": 530, "reflectance_percent": 41}, "interband_ε2": {"0.5 eV": 77, "0.75 eV": 86, "1 eV": 33, "1.25 eV": 23, "1.5 eV": 17, "2 eV": 12, "3 eV": 14, "5 eV": 5.3}, "colour_CIELAB": {"L*": 71, "a*": 1, "b*": -1, "C*": 1}, "sunlight_absorbed_by_an_opaque_piece_percent": 45, "daylight_through_a_10_nm_film_percent": 35, "absorption_of_a_small_sphere_in_water_um2_per_um3": {"400 to 700 nm": 16, "700 to 1350 nm": 7.4}, "mean_interband_ε2_from_800_to_2500_nm": 47}, "structure": {"cell": {"a": 8.327}, "sites": [["Pd", "24e", 0.2658, 0, 0], ["Ag", "8c", 0.25, 0.25, 0.25], ["S", "4a", 0, 0, 0]], "relaxed_in": "r²SCAN", "starting_structure": "a calculated one from the Alexandria database"}, "ground_state": {"method": "r²SCAN", "program": "dft", "energy_above_hull_meV_per_atom": 0, "magnetic_order": "none"}, "notes_on_the_results": {"notes": ["The mean ε₁ first rises through zero at 0.22 eV, but with an ε₂ of 126 that is too damped to count as a plasmon. The mean ε has no plasmon up to 24 eV.", "Up to 8 eV, the mean ε₂ of the transitions between bands has local peaks of 90 at 0.6 eV and 16 at 3.2 eV. It is already over 1 at 0.3 eV, the lowest energy that is looked at, so no onset is given.", "The absorption of a small sphere of it in water has no strong, clear peak between 0.5 and 5 eV, but rises to 86 μm² per μm³ by 5 eV. The sphere's plasmon needs ε₁ near −3.5 and a small ε₂."]}, "run_times": {"this_property": ["r²SCAN single point with independent-particle optics (9 atoms, 432 k-points, 151 bands, k·p interpolation between the k-points): 47 s on 4 vCPUs (AMD EPYC)."]}}